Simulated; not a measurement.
{"formula": "Ca2MgPt4Ge3", "space_group": "P-4m2", "property": "plasma frequency and Fermi velocity", "method": {"name": "r²SCAN", "program": "The DFT code and BoltzTraP2 26.3.1", "known_error": "In our tests on 28 metals, its plasma frequencies missed the measured ones by 13% in the median and were mostly too high, most of all in the magnets Fe and FeSn, at 1.7 and 2.6 times the measured."}, "notes": ["BoltzTraP2 interpolated the bands from 1768 irreducible k-points. The sums over the Fermi surface are at 300 K, without spin–orbit coupling. The plasma frequency is Drude's, unscreened. All electrons are taken to have one mean free path λ, which isn't calculated. Correlations that make electrons heavier are left out."], "values": {"plasma_frequency_eV": 4.14, "rms_fermi_velocity_1e5_m_per_s": 4.73, "resistivity_times_mean_free_path_1e-16_ohm_m2": 14.4, "lowest_plasma_frequency_eV": 3.25, "highest_plasma_frequency_eV": 4.51, "resistivity_times_mean_free_path_along_best_axis_1e-16_ohm_m2": 11.6, "resistivity_times_mean_free_path_along_worst_axis_1e-16_ohm_m2": 27.3}, "structure": {"cell": {"a": 4.182, "c": 10.791}, "sites": [["Ca", "2g", 0, 0.5, 0.2561], ["Mg", "1a", 0, 0, 0], ["Pt", "1c", 0.5, 0.5, 0.5], ["Pt", "1d", 0, 0, 0.5], ["Pt", "2g", 0, 0.5, 0.8569], ["Ge", "1b", 0.5, 0.5, 0], ["Ge", "2g", 0, 0.5, 0.6313]], "relaxed_in": "r²SCAN", "starting_structure": "a calculated one from the Alexandria database"}, "ground_state": {"method": "r²SCAN", "program": "dft", "energy_above_hull_meV_per_atom": 23, "magnetic_order": "none"}, "notes_on_the_results": {"notes": ["The plasma frequency is 4.51 eV in the ab plane and 3.25 along c, with a root mean square of 4.14. On their own k-mesh, these sums have 0.55 states per eV and atom at the Fermi level.", "The resistivity times λ is 11.6 × 10⁻¹⁶ Ω m² in the ab plane and 27.3 along c, with a harmonic mean of 14.4."]}, "run_times": {"this_property": ["r²SCAN single point with band energies (10 atoms, 256 k-points, bands at 50 k-points): 25 s on 4 vCPUs (AMD EPYC).", "r²SCAN single point with band energies, 9 runs (10 atoms, 256 k-points): from 16 s (bands at 115 k-points) to 47 s (bands at 320 k-points) on 16 vCPUs (AMD EPYC), summing to 4.1 min.", "BoltzTraP2, band interpolation and Boltzmann transport, 5 runs (10 atoms, 8 bands): from 5 s (50 irreducible k-points) to 27 s (1,768 irreducible k-points) on 4 vCPUs (Intel Xeon), summing to 52 s.", "Together these used 70 vCPU-minutes."]}}